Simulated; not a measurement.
{"formula": "Hf", "space_group": "P6_3/mmc", "property": "dilute substitutional solute", "of": {"solute": "Ba"}, "method": {"name": "r²SCAN supercell, relaxed in a fixed cell and corrected for its strain", "program": "dft", "known_error": "In pure non-magnetic metals, plain r²SCAN missed 22 measured heats of solution by 0.13 eV on average and up to 0.5, 32 changes of volume by 0.6 Å³ and up to 3.8, with transition metals' the worst, and 18 bindings with a vacancy by 0.07 eV and up to 0.2, and all three heats at saturation were 0.3 to 0.7 eV too high."}, "notes": ["One atom of Ba took the place of one of Hf in a supercell of 48 atoms that repeats every 10.1 Å, and the atoms were relaxed in the fixed cell.", "No site between the atoms was calculated. Each relaxation kept its starting symmetry, so a lower form with less would have been missed. Zero-point motion and the entropy of vibrations are left out.", "The values leave out spin–orbit coupling."], "caution": "The crystal's structure or ground state is in some doubt; see the notes after the results.", "structure": {"cell": {"a": 3.198, "c": 5.047}, "sites": [["Hf", "2c", "1/3", "2/3", 0.25]], "relaxed_in": "r²SCAN", "starting_structure": "a measured one from the Crystallography Open Database"}, "values": {"replaces": "Hf", "heat_of_solution_from_its_element_eV": 3.01, "heat_of_solution_at_saturation_eV": 3.01, "change_of_volume_Å3_per_solute_atom": 11.8}, "ground_state": {"method": "r²SCAN", "program": "dft", "energy_above_hull_meV_per_atom": 0, "magnetic_order": "none"}, "notes_on_the_results": {"notes": ["Its heat of solution is 3.01 eV, counted from bcc Ba (space group Im-3m). None of the compounds of Ba that were calculated would form first, so the heat at saturation is the same. The higher that is, the less dissolves.", "Relaxing moves the nearest atoms: 12 Hf by 0.09 Å outwards on average. By the cell's stress and the host's bulk modulus, each atom of Ba would swell the crystal by 11.8 Å³, or 53% of a mean atom's volume. For the fixed cell's strain, 0.03 eV has been taken off its energy there. No moment was put on the solute.", "The remaining notes are on the crystal's structure and ground state.", "Learned potentials relaxed some other structures of this formula and put them higher, and DFT didn't calculate them, so one may still be lower."]}, "run_times": {"this_property": ["Choice of a supercell: 3 s on 16 vCPUs (Intel Xeon).", "r²SCAN single point, 3 runs (2 atoms, 3,888 k-points): 6 to 7 s each on 4 vCPUs (AMD EPYC), summing to 20 s.", "r²SCAN single point (48 atoms, 162 k-points): 3.7 min on 16 vCPUs (AMD EPYC).", "r²SCAN relaxation in a fixed cell, 2 runs (48 atoms, 3×3×3 k-mesh): 85 s (3 steps) and 88 s (5 steps) on 16 vCPUs (AMD EPYC).", "Together these used 1.8 vCPU-hours.", "Its runs, timed or not, include those on the perfect crystal, but not any shared ones behind its elements' energies and its competing phases."]}}